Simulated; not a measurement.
{"series": "β-Hydride elimination from OiPr in M(OiPr)3, in the gas", "what_changes": "the central atom, M", "about": "These values are gathered from the members' own records, and the series may have further members that aren't given here. A pair of members is compared in the methods that have both. The methods disagree on it if two put it in opposite orders, each by more than any stated margin, and it's otherwise too close to tell if one is within that margin. Signs are counted likewise. A percentage is null where the mean size is within the margin. Agreement between methods doesn't show that they're right.", "quantities": [{"quantity": "the reaction's enthalpy at 298 K, in kJ/mol", "methods_and_checks": ["Single points, in Gaussian bases, on PBE0-D3(BJ) structures, with shared vibrational and spin–orbit terms. CCSD(T) is in a triple-zeta basis, with MP2's correction to quadruple zeta. A member may never have been made. The check that follows covers only the members that are marked as within it. On 16 measured enthalpies of reductive elimination (of H2, CH4, SiH4 or a halogen, mostly from groups 13 and 14), ωB97M-V is off by a mean of 11 kJ/mol (3.7%), and passes the marks that were set beforehand."], "members": [{"member": "Sc(OiPr)3", "ωB97M-V": 222.8, "PBE0-D3(BJ)": 231.8, "r²SCAN-D4": 232.5, "ωB97M(2)": 230.7, "CCSD(T)": 237.6}, {"member": "Y(OiPr)3", "ωB97M-V": 224.3, "PBE0-D3(BJ)": 230.9, "r²SCAN-D4": 229.9, "ωB97M(2)": 229.3, "CCSD(T)": 233.1}, {"member": "La(OiPr)3", "ωB97M-V": 228.5, "PBE0-D3(BJ)": 233.7, "r²SCAN-D4": 232.1, "ωB97M(2)": 232.9, "CCSD(T)": 233.3}, {"member": "Lu(OiPr)3", "ωB97M-V": 211.8, "PBE0-D3(BJ)": 217.2, "r²SCAN-D4": 217.3, "ωB97M(2)": 216.6, "CCSD(T)": 221.0}, {"member": "B(OiPr)3", "ωB97M-V": 174.4, "PBE0-D3(BJ)": 174.8, "r²SCAN-D4": 172.7, "ωB97M(2)": 172.4, "CCSD(T)": 176.4}, {"member": "Al(OiPr)3", "ωB97M-V": 176.1, "PBE0-D3(BJ)": 177.8, "r²SCAN-D4": 179.0, "ωB97M(2)": 173.3, "CCSD(T)": 179.7}, {"member": "In(OiPr)3", "ωB97M-V": 68.5, "PBE0-D3(BJ)": 72.5, "r²SCAN-D4": 74.8, "ωB97M(2)": 74.8, "CCSD(T)": 77.4}, {"member": "P(OiPr)3", "ωB97M-V": 125.8, "PBE0-D3(BJ)": 122.8, "r²SCAN-D4": 121.6, "ωB97M(2)": 124.6, "CCSD(T)": 125.8}, {"member": "As(OiPr)3", "ωB97M-V": 96.3, "PBE0-D3(BJ)": 95.4, "r²SCAN-D4": 95.3, "ωB97M(2)": 99.0, "CCSD(T)": 97.6}, {"member": "Sb(OiPr)3", "ωB97M-V": 108.1, "PBE0-D3(BJ)": 106.8, "r²SCAN-D4": 107.6, "ωB97M(2)": 111.1, "CCSD(T)": 111.7}, {"member": "Bi(OiPr)3", "ωB97M-V": 95.4, "PBE0-D3(BJ)": 94.7, "r²SCAN-D4": 96.2, "ωB97M(2)": 100.2, "CCSD(T)": 99.8}], "agreement": {"margin": 4.0, "all methods": {"on_each_member's_sign": {"agree": 11, "disagree": 0}, "on_each_pair's_order": {"agree": 50, "disagree": 1, "too_close_to_tell": 4}}, "PBE0-D3(BJ) against ωB97M-V": {"on_each_member's_sign": {"agree": 11, "disagree": 0}, "on_each_pair's_order": {"agree": 50, "disagree": 0, "too_close_to_tell": 5}, "mean_difference": 2.4, "mean_absolute_difference_as_percent_of_the_mean_size": 2.2, "mean_absolute_difference_in_changes_between_members_as_percent_of_their_mean_size": 6.4}, "r²SCAN-D4 against ωB97M-V": {"on_each_member's_sign": {"agree": 11, "disagree": 0}, "on_each_pair's_order": {"agree": 50, "disagree": 0, "too_close_to_tell": 5}, "mean_difference": 2.45, "mean_absolute_difference_as_percent_of_the_mean_size": 2.4, "mean_absolute_difference_in_changes_between_members_as_percent_of_their_mean_size": 7.0}, "ωB97M(2) against ωB97M-V": {"on_each_member's_sign": {"agree": 11, "disagree": 0}, "on_each_pair's_order": {"agree": 50, "disagree": 0, "too_close_to_tell": 5}, "mean_difference": 2.99, "mean_absolute_difference_as_percent_of_the_mean_size": 2.6, "mean_absolute_difference_in_changes_between_members_as_percent_of_their_mean_size": 5.7}, "CCSD(T) against ωB97M-V": {"on_each_member's_sign": {"agree": 11, "disagree": 0}, "on_each_pair's_order": {"agree": 50, "disagree": 1, "too_close_to_tell": 4}, "mean_difference": 5.58, "mean_absolute_difference_as_percent_of_the_mean_size": 3.5, "mean_absolute_difference_in_changes_between_members_as_percent_of_their_mean_size": 7.1}}}, {"quantity": "the saddle point's enthalpy over the separate reactants at 298 K, in kJ/mol", "methods_and_checks": ["Single points, in Gaussian bases, on PBE0-D3(BJ) structures, with shared vibrational and spin–orbit terms. CCSD(T) is in a triple-zeta basis, with MP2's correction to quadruple zeta. A member may never have been made. The check that follows covers only the members that are marked as within it. A check on 9 measured activation energies (of β-hydride elimination from alkyls of B, Al and Ga, and of the decay of SiH4, Si2H6 and GeH4) missed its marks, as only 5 gave a saddle in PBE0. With ωB97M-V added for such saddles, 9 of the same cases give one, and ωB97M-V is off by a mean of 10 kJ/mol (6.3%), and most on Si2H6, whose saddle lies under its products. Its changes between like molecules are 83% off, and too few are clear for a verdict."], "members": [{"member": "Sc(OiPr)3", "note": "In enthalpy the saddle lies below the separate products, so parting those takes more than this barrier. ", "ωB97M-V": 115.9, "PBE0-D3(BJ)": 125.0, "r²SCAN-D4": 119.6, "ωB97M(2)": 123.1, "CCSD(T)": 125.0}, {"member": "Lu(OiPr)3", "note": "In enthalpy the saddle lies below the separate products, so parting those takes more than this barrier.", "ωB97M-V": 99.4, "PBE0-D3(BJ)": 106.3, "r²SCAN-D4": 96.2, "ωB97M(2)": 103.7, "CCSD(T)": 109.1}, {"member": "B(OiPr)3", "ωB97M-V": 270.9, "PBE0-D3(BJ)": 267.1, "r²SCAN-D4": 259.4, "ωB97M(2)": 276.1, "CCSD(T)": 280.8}, {"member": "Al(OiPr)3", "note": "In enthalpy the saddle lies below the separate products, so parting those takes more than this barrier.", "ωB97M-V": 143.6, "PBE0-D3(BJ)": 139.2, "r²SCAN-D4": 129.9, "ωB97M(2)": 147.6, "CCSD(T)": 152.3}, {"member": "In(OiPr)3", "ωB97M-V": 118.8, "PBE0-D3(BJ)": 114.9, "r²SCAN-D4": 107.1, "ωB97M(2)": 124.0, "CCSD(T)": 125.4}, {"member": "P(OiPr)3", "ωB97M-V": 254.4, "PBE0-D3(BJ)": 240.1, "r²SCAN-D4": 228.2, "ωB97M(2)": 255.5, "CCSD(T)": 259.3}, {"member": "As(OiPr)3", "ωB97M-V": 205.9, "PBE0-D3(BJ)": 190.0, "r²SCAN-D4": 179.2, "ωB97M(2)": 207.1, "CCSD(T)": 208.0}, {"member": "Sb(OiPr)3", "ωB97M-V": 173.1, "PBE0-D3(BJ)": 158.1, "r²SCAN-D4": 147.9, "ωB97M(2)": 173.7, "CCSD(T)": 173.4}, {"member": "Bi(OiPr)3", "ωB97M-V": 153.4, "PBE0-D3(BJ)": 139.3, "r²SCAN-D4": 129.9, "ωB97M(2)": 153.6, "CCSD(T)": 153.5}], "agreement": {"margin": 4.0, "all methods": {"on_each_member's_sign": {"agree": 9, "disagree": 0}, "on_each_pair's_order": {"agree": 34, "disagree": 0, "too_close_to_tell": 2}}, "PBE0-D3(BJ) against ωB97M-V": {"on_each_member's_sign": {"agree": 9, "disagree": 0}, "on_each_pair's_order": {"agree": 34, "disagree": 0, "too_close_to_tell": 2}, "mean_difference": -6.16, "mean_absolute_difference_as_percent_of_the_mean_size": 5.7, "mean_absolute_difference_in_changes_between_members_as_percent_of_their_mean_size": 15.1}, "r²SCAN-D4 against ωB97M-V": {"on_each_member's_sign": {"agree": 9, "disagree": 0}, "on_each_pair's_order": {"agree": 34, "disagree": 0, "too_close_to_tell": 2}, "mean_difference": -15.3, "mean_absolute_difference_as_percent_of_the_mean_size": 9.5, "mean_absolute_difference_in_changes_between_members_as_percent_of_their_mean_size": 17.6}, "ωB97M(2) against ωB97M-V": {"on_each_member's_sign": {"agree": 9, "disagree": 0}, "on_each_pair's_order": {"agree": 35, "disagree": 0, "too_close_to_tell": 1}, "mean_difference": 3.22, "mean_absolute_difference_as_percent_of_the_mean_size": 1.9, "mean_absolute_difference_in_changes_between_members_as_percent_of_their_mean_size": 4.1}, "CCSD(T) against ωB97M-V": {"on_each_member's_sign": {"agree": 9, "disagree": 0}, "on_each_pair's_order": {"agree": 34, "disagree": 0, "too_close_to_tell": 2}, "mean_difference": 5.71, "mean_absolute_difference_as_percent_of_the_mean_size": 3.3, "mean_absolute_difference_in_changes_between_members_as_percent_of_their_mean_size": 6.5}}}]}